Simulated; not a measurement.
{"formula": "Ni4RhGa5", "space_group": "P4/mmm", "property": "plasma frequency and Fermi velocity", "method": {"name": "r²SCAN", "program": "The DFT code and BoltzTraP2 26.3.1", "known_error": "In our tests on 28 metals, its plasma frequencies missed the measured ones by 13% in the median and were mostly too high, most of all in the magnets Fe and FeSn, at 1.7 and 2.6 times the measured."}, "notes": ["BoltzTraP2 interpolated the bands from 2640 irreducible k-points. The sums over the Fermi surface are at 300 K, without spin–orbit coupling. The plasma frequency is Drude's, unscreened. All electrons are taken to have one mean free path λ, which isn't calculated. Correlations that make electrons heavier are left out."], "structure": {"cell": {"a": 2.908, "c": 14.492}, "sites": [["Ni", "2g", 0, 0, 0.2062], ["Ni", "2g", 0, 0, 0.4023], ["Rh", "1a", 0, 0, 0], ["Ga", "1d", 0.5, 0.5, 0.5], ["Ga", "2h", 0.5, 0.5, 0.1091], ["Ga", "2h", 0.5, 0.5, 0.3045]], "relaxed_in": "r²SCAN", "starting_structure": "a calculated one from the Alexandria database"}, "values": {"plasma_frequency_eV": 5.76, "rms_fermi_velocity_1e5_m_per_s": 6.38, "resistivity_times_mean_free_path_1e-16_ohm_m2": 9.73, "lowest_plasma_frequency_eV": 5.22, "highest_plasma_frequency_eV": 6.01, "resistivity_times_mean_free_path_along_best_axis_1e-16_ohm_m2": 9.01, "resistivity_times_mean_free_path_along_worst_axis_1e-16_ohm_m2": 11.6}, "ground_state": {"method": "r²SCAN", "program": "dft", "energy_above_hull_meV_per_atom": 43, "magnetic_order": "none"}, "notes_on_the_results": {"notes": ["The plasma frequency is 6.01 eV in the ab plane and 5.22 along c, with a root mean square of 5.76. On their own k-mesh, these sums have 0.38 states per eV and atom at the Fermi level.", "The resistivity times λ is 9.01 × 10⁻¹⁶ Ω m² in the ab plane and 11.6 along c, with a harmonic mean of 9.73."]}, "run_times": {"this_property": ["r²SCAN single point with band energies (10 atoms, 392 k-points, bands at 77 k-points): 16 s on 4 vCPUs (Intel Xeon).", "r²SCAN single point with band energies, 9 runs (10 atoms, 392 k-points): from 8 s (bands at 180 k-points) to 30 s (bands at 1,320 k-points) on 16 vCPUs (AMD EPYC), summing to 2.6 min.", "BoltzTraP2, band interpolation and Boltzmann transport, 5 runs (10 atoms, 7 bands): from 10 s (77 irreducible k-points) to 53 s (2,640 irreducible k-points) on 4 vCPUs (Intel Xeon), summing to 99 s.", "Together these used 49 vCPU-minutes."]}}